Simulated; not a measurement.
{"formula": "C4H8N2OS", "space_group": "P2_1/c", "property": "Bader charges", "method": {"name": "r²SCAN+rVV10, with Bader's analysis of the density", "program": "our DFT code", "known_error": "In our tests on over 100 crystals, our DFT code's and VASP's mean charges of an element differed by 0.01 e in the median, and by about 0.3 e at most, in perchlorates, where our DFT code's match a calculation with all the electrons."}, "notes": ["Sites are numbered by element in the order of the structure's list, and are given only where an element's atoms differ by 0.05 e or more.", "A Bader charge is not an oxidation state: in a salt it's usually smaller, and in an alloy it also counts how the atoms share the space.", "Our own script averages the atoms' charges, and gives any maximum of the density on a bond between two like atoms of a non-metal or metalloid to those atoms.", "The remaining notes are on the crystal's structure and ground state.", "In a crystal of molecules, the gap in r²SCAN+rVV10 was typically 35 to 45% narrower than by G₀W₀ in our tests."], "caution": "The crystal's structure or ground state is in some doubt; see the notes after the results.", "values": {"mean_charges_e": {"C": 0.56, "H": 0.21, "O": -1.25, "N": -1.32, "S": -0.05}, "charges_of_unlike_sites_e": {"C1": -0.02, "C2": -0.01, "C3": 1.47, "C4": 0.81, "H1": 0.05, "H2": 0.02, "H3": 0.02, "H4": 0.04, "H5": 0.48, "H6": 0.07, "H7": 0.5, "H8": 0.51}, "mean_basin_volumes_Å3": {"C": 7.8, "H": 5.2, "O": 16.6, "N": 14.2, "S": 33.1}}, "structure": {"cell": {"a": 4.746, "b": 14.379, "c": 9.406, "beta": 108.87}, "sites": [["C", "4e", -0.0381, 0.1305, 0.4479], ["C", "4e", 0.0864, 0.1914, 0.3508], ["C", "4e", 0.2991, 0.236, 0.9385], ["C", "4e", 0.3754, 0.6107, 0.6006], ["H", "4e", 0.0895, 0.7291, 0.2348], ["H", "4e", 0.1464, 0.6717, 0.9872], ["H", "4e", 0.2021, 0.5815, 0.1208], ["H", "4e", 0.1386, 0.0902, 0.5273], ["H", "4e", 0.1417, 0.5357, 0.4168], ["H", "4e", 0.2004, 0.1501, 0.2881], ["H", "4e", 0.3892, 0.6213, 0.3899], ["H", "4e", 0.3725, 0.2011, 0.7423], ["O", "4e", 0.3526, 0.2232, 0.0741], ["N", "4e", 0.2954, 0.587, 0.4575], ["N", "4e", 0.4277, 0.1841, 0.8534], ["S", "4e", 0.2551, 0.5577, 0.7299]], "relaxed_in": "r²SCAN+rVV10", "starting_structure": "a measured one from the Crystallography Open Database"}, "ground_state": {"method": "r²SCAN+rVV10", "program": "our DFT code", "energy_above_hull_meV_per_atom": 107, "magnetic_order": "none"}, "notes_on_the_results": {"notes": ["The remaining notes are on the crystal's structure and ground state.", "Its volume ends 8% smaller and its cell's a ends 7% shorter than in the measured structure from which it began. The calculation leaves out thermal and zero-point expansion."]}, "run_times": {"this_property": ["Our DFT code, r²SCAN+rVV10 single point with Bader charges (64 atoms, 64 k-points): 32 s on 16 vCPUs (AMD EPYC)."]}}